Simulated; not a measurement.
{"formula": "YIrO4", "space_group": "P2_1/c", "property": "Bader charges", "method": {"name": "r²SCAN, with Bader's analysis of the density", "program": "our DFT code", "known_error": "In our tests on over 100 crystals, our DFT code's and VASP's mean charges of an element differed by 0.01 e in the median, and by about 0.3 e at most, in perchlorates, where our DFT code's match a calculation with all the electrons."}, "notes": ["Sites are numbered by element in the order of the structure's list, and are given only where an element's atoms differ by 0.05 e or more.", "A Bader charge is not an oxidation state: in a salt it's usually smaller, and in an alloy it also counts how the atoms share the space.", "Our own script averages the atoms' charges, and gives any maximum of the density on a bond between two like atoms of a non-metal or metalloid to those atoms.", "The values leave out spin–orbit coupling.", "The remaining notes are on the crystal's structure and ground state.", "The ground state's two gaps alone don't show whether spin–orbit coupling has inverted the bands.", "The magnetic orders were compared without spin–orbit coupling, which is strong on Ir, and can change which is lowest.", "r²SCAN can choose the wrong magnetic order, or give one to a crystal that really has none."], "caution": "The crystal's structure or ground state is in some doubt; see the notes after the results.", "values": {"mean_charges_e": {"Y": 2.28, "Ir": 2.08, "O": -1.09}, "charges_of_unlike_sites_e": {"O1": -1.25, "O2": -1.16, "O3": -1.0, "O4": -0.95}, "mean_basin_volumes_Å3": {"Y": 12.3, "Ir": 11.5, "O": 12.2}}, "structure": {"cell": {"a": 7.523, "b": 5.334, "c": 7.336, "beta": 98.94}, "sites": [["Y", "4e", 0.1524, 0.2204, 0.392], ["Ir", "4e", 0.338, 0.7292, 0.1994], ["O", "4e", 0.1121, 0.5257, 0.1763], ["O", "4e", 0.1873, 0.0123, 0.1205], ["O", "4e", 0.3327, 0.6228, 0.9445], ["O", "4e", 0.4399, 0.0976, 0.8049]], "relaxed_in": "r²SCAN", "starting_structure": "a calculated one from the Alexandria database"}, "ground_state": {"method": "r²SCAN", "program": "our DFT code", "energy_above_hull_meV_per_atom": 11, "magnetic_order": "antiferromagnetic"}, "notes_on_the_results": {"notes": ["The remaining notes are on the crystal's structure and ground state.", "Without a U, the gap in r²SCAN of a compound with moments on an open d shell can be several times too narrow.", "By the formula's charges, its Ir has four 5d electrons, and in an octahedron spin–orbit coupling usually leaves such an ion with no moment (J = 0). So the real crystal may well have no moments on Ir, and no order of them. In our tests K₂OsBr₆ and Ba₂YIrO₆ kept their moments even with the coupling, though both are really non-magnetic (Warzanowski et al., doi:10.1103/PhysRevB.108.125120, 2023; and Hammerath et al., arXiv:1707.06027, 2017)."]}, "run_times": {"this_property": ["Our DFT code, r²SCAN single point with Bader charges (24 atoms, 128 k-points, spin-polarised): 44 s on 16 vCPUs (AMD EPYC)."]}}